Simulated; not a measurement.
{"formula": "V11W2", "space_group": "R-3m", "property": "magnetic ground state among collinear orders", "method": {"name": "r²SCAN", "program": "dft", "known_error": "On metals of V to Ni other than oxides and halides in our tests, it told rightly whether a magnet has a net moment or is an antiferromagnet in 82 of 96, made strong magnets' net moments 14% too large on average, and gave moments to 13 of 22 that have no magnetic order. Its competing phases and elements may have used any of our builds. Put on one zero, their energies agreed within 0.13 meV per atom in nine of ten, but about one magnetic run in fifty ended in another state."}, "notes": ["The moments are spins alone, and a site's is that within a sphere whose radius is about 0.4 of its atom's shortest bond.", "A label such as V2 counts that element's sites, in the structure's order.", "The values with spin–orbit coupling rest on a further run, with no atom moved and the spins started along c. All the others leave it out.", "Plain r²SCAN's moments in the antiferromagnetic metals that we tested were about right where the measured ones are large, but 1 to 2 μB too high where those are about 2 μB or less. Plain r²SCAN also gives moments, small or large, to many metals that have no magnetic order."], "caution": "Some of these results are doubtful; see the notes after them.", "values": {"magnetic_order": "antiferromagnetic", "kind_of_order_is_decided_in_this_method": true, "net_moment_μB_per_formula_unit": 0.0, "site_moments_μB": {"V2": [0.22, -0.22], "V3": [0.52, -0.52], "W": [0.04, -0.04]}, "with_spin_orbit": {"sizes_of_spin_moments_μB": {"V": {"from": 0.0, "to": 0.53}}}, "without_it_on_the_same_k_points": {"sizes_of_spin_moments_μB": {"V": {"from": 0.0, "to": 0.53}}}, "list_of_orders": [{"order": "the ground state's order (spins opposed in all of the V2–V3 pairs at 2.73 Å and 1/3 of the V2–V2 pairs at 2.99 Å)", "energy_meV_per_magnetic_atom": -3.5}, {"order": "parallel spins (0.4 μB on only half of the V)", "energy_meV_per_magnetic_atom": 0}, {"order": "spins opposed in all of the V2–V3 pairs at 2.73 Å and all of the V2–V2 pairs at 2.99 Å", "energy_meV_per_magnetic_atom": 0.0}]}, "structure": {"cell": {"a": 4.877, "c": 26.324}, "sites": [["V", "3a", 0, 0, 0], ["V", "6c", 0, 0, 0.3523], ["V", "6c", 0, 0, 0.4562], ["V", "18h", 0.1649, 0.8351, 0.742], ["W", "6c", 0, 0, 0.1674]], "relaxed_in": "r²SCAN", "starting_structure": "a calculated one from the Open Quantum Materials Database"}, "ground_state": {"method": "r²SCAN", "program": "dft", "energy_above_hull_meV_per_atom": 77}, "notes_on_the_results": {"notes": ["By their coarse meshes of k-points, the list's energies can be several meV off.", "Spins are parallel out to 2.31 Å, and opposed in 2/3 of the V3–V3 pairs at 4.88 Å and in 2/3 at 5.39 Å. That leaves out the V atoms with smaller moments. The spins form alternating (101) layers, 4.2 Å apart.", "This is the lowest state found from 13 collinear starts. The list's distances and energies, per magnetic atom, are from rougher runs with fewer k-points, on the structure relaxed from parallel spins. With the two compared states relaxed and with the full k-points, this state lies 4.3 meV per magnetic atom below parallel spins. The list leaves out the state without moments, which lies at +20. The atoms that count as magnetic here are 2/11 of the V."]}}